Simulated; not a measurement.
{"formula": "BiVO4", "space_group": "I4_1/amd", "property": "the elastic constants, and the bulk, shear and Young's moduli", "method": {"name": "small strains, starting from the crystal as relaxed in r²SCAN", "program": "our DFT code", "run_in": "r²SCAN", "as_run": ["Our DFT code strained the relaxed crystal, in r²SCAN."], "by_quantity": ["bulk modulus: r²SCAN, Hill's mean"], "in_general": "The cell is strained slightly along each independent direction, its atoms are relaxed, and the elastic constants are read from the stresses, in the ground state's own method and magnetic order. The moduli are Hill's means for a dense polycrystal at 0 K. They say how a perfect crystal gives at first, and nothing of when it yields or breaks. Our DFT code, VASP or ABINIT gives the forces and stresses, and our own scripts fit the constants to them. Outside our DFT code they also relax the atoms, and they correct VASP's stress for its cutoff."}, "notes": ["Our DFT code strained the relaxed crystal, in r²SCAN."], "caution": "Some of these results are doubtful; see the notes after them.", "values": {"bulk_modulus_in_GPa": 125, "shear_modulus_in_GPa": 38, "Young's_modulus_in_GPa": 103}, "structure": {"origin_choice": 2, "cell": {"a": 7.303, "c": 6.441}, "sites": [["Bi", "4a", 0, 0.75, 0.125], ["V", "4b", 0, 0.25, 0.375], ["O", "16h", 0, 0.0689, 0.2059]], "relaxed_in": "r²SCAN", "starting_structure": "a measured one from the Crystallography Open Database"}, "notes_on_the_results": {"notes": ["Elastic constants in GPa (atoms relaxed under strains of about 1%, x along a and y in the plane of a and b): C₁₁ = 206, C₁₂ = 46.4, C₁₃ = 91.2, C₃₃ = 287, C₄₄ = 38.0, C₆₆ = 9.6.", "A polycrystal, by Hill's mean: bulk modulus 125 GPa, shear modulus 37.9 GPa, Young's modulus 103 GPa, Poisson's ratio 0.36. The crystal is so anisotropic that the mean is only a rough guide, since Reuss's and Voigt's bounds put the shear modulus between 27.3 and 48.4 GPa."]}, "run_times": {"this_calculation": ["Our DFT code, r²SCAN relaxation in a fixed cell for the elastic constants, 4 runs (12 atoms, 5×5×5 k-mesh): from 9 s (4 steps) to 19 s (6 steps) on 16 vCPUs, summing to 50 s."]}}